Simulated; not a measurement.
{"step": "Mo(CO)* → Mo* + CO*", "face": "Mo(110)", "about": "Part of a network of reactions for the thermal atomic layer deposition of Mo on itself. The slab was cut from the crystal at rev-vdW-DF2's lattice (a = 3.149 Å), and is 6.7 Å thick, with its lowest 50% of atoms held. In rev-vdW-DF2's tests of this slab with Cl, CO and an adatom, a finer k-mesh than the energies' moved an energy of adsorption by up to 0.03 eV (1.5%), a wider cell (where the site was the same) by 0.02 eV (0.8%), and more held layers by 0.02 eV (0.9%), where the percentages are of those energies' mean size. ", "method": "Plane-wave PAW DFT in our DFT code. rev-vdW-DF2 made the structures and vibrations, from starts that learned potentials proposed, and r²SCAN+rVV10, optB88-vdW and RPBE are single points on those structures. optB88-vdW is close kin to rev-vdW-DF2, so their agreement shows little, and RPBE has no dispersion, so it binds large fragments too weakly. A star marks what is adsorbed. Each fragment is alone in its cell on a clean face, where a film that grows is crowded and rough. Energies are electronic, with no zero-point energy unless they say so. The slab is Mo64, with its lowest 32 atoms held, in a cell of 1.12 nm² by 22.5 Å, with a dipole correction. Its k-mesh is 2×2 shifted for structures and 3×3 for energies, which are extrapolated from a Gaussian smearing of 0.2 eV. Each energy had a search for lower electronic states. rev-vdW-DF2's also tested for a magnet, and the other methods have spin only where it found one. Wavenumbers are with the slab held still, so by the reduced mass the stretch of a bond to one of its atoms is too low, by up to about half where that atom is much the lighter. Reactants and products are each at their lowest found, and apart, from runs that aren't among those timed here. Atoms count as bonded within 1.22 times the sum of their covalent radii plus 0.1 Å, and hollows of different stacking aren't told apart.", "search": "The learned potential PET-MAD began 18 scans and 40 guesses with the bonds half made, and refined the lowest, which it also tried at 24 other places. Another learned potential climbed from 32 copies of the lowest tops. DFT tried 3 of the lowest paths, and a lower one may exist. Moves between sites and conformers are taken to be faster than the step. One calculator jumped between all these structures, which is the likely cause of any warning on its trajectory's energy.", "known_errors": ["Against 15 barriers of small molecules on Ru, Rh, Ir and NiAl, derived from measurements (three are those of functionals that match molecular beams, one of them RPBE), the mean absolute error was 0.41 eV (46% of the mean size) in rev-vdW-DF2, 0.50 (55%) in r²SCAN+rVV10, 0.35 (39%) in optB88-vdW and 0.16 (18%) in RPBE. On average rev-vdW-DF2 put the 7 from the gas 0.56 eV (77%) too low, the 5 splittings on the surface 0.29 eV (31%) too low and the 3 recombinations 0.28 eV (22%) too high. In rev-vdW-DF2, 29 differences between them of over 0.2 eV (0.87 on average) were 58% off, and 86% had the right sign. So rev-vdW-DF2 missed our pass mark (0.2 eV and 25%, with differences under 50% off and 85% right in sign). RPBE met it. Trends between faces are barely tested. No measured case had a halogen, a precursor or a large ligand, or was on Mo or a silicide.", "In all 26 whole reactions that were checked against tabulated enthalpies (of metal halides, carbonyls and RuO₄), all four methods put the way from the gaseous precursor to the film too far uphill, by a mean 1.6 to 1.9 eV a molecule (47% to 57% of the mean size). Their spread doesn't show this error, and how it's shared among the steps is unknown.", "A random 162 steps were searched again on PET-MAD alone, about three times as hard and from another seed. In rev-vdW-DF2 its top was over 0.1 eV lower (about 14% of a typical barrier) in 24, and that much higher in 11. Only 10 of the lower ones were converged saddles that lead to the products, and those were at most 0.5 eV lower.", "As a test of the program alone, VASP made r²SCAN+rVV10 single points on the same structures for 1099 steps of smaller fragments without spin. Its barriers differed from our DFT code's by a mean 0.004 eV (0.6% of their mean size), and by at most 0.03."], "outcome": "The top is a saddle that was converged on DFT's forces, with a negative curvature along its mode. DFT relaxations from its two sides gave the structures before and after it. Those could stop at 0.05 eV/Å, so either may be a shelf and no true minimum.", "top_above_the_reactants_eV": {"rev-vdW-DF2": 0.18, "r²SCAN+rVV10": 0.2, "optB88-vdW": 0.11, "RPBE": -0.05, "range": "0.25 eV, 185% of their mean size (0.09 eV without RPBE)"}, "reaction_energy_eV": {"rev-vdW-DF2": 0.2, "r²SCAN+rVV10": 0.17, "optB88-vdW": 0.16, "RPBE": 0.12, "range": "0.08 eV, 49% of their mean size (0.04 eV without RPBE)", "signs": "agree"}, "rates": {"about": "By transition-state theory, at kT/h over the highest in free energy of the top and the two sides, with no tunnelling, diffusion or count of equivalent paths. Where two fragments meet, a constant is per site, and is to be multiplied by both coverages. The adsorbate's atoms vibrate harmonically on a rigid slab, with imaginary modes and those under 50 cm⁻¹ raised to that, which understates the entropy of what is loosely bound.", "°C": [200, 300, 400], "forward": {"rev-vdW-DF2_zero_point_change_to_the_top_eV": 0.02, "rev-vdW-DF2_prefactor_over_the_top_at_300_°C_per_s": "1.7e+13", "log10_rate_constant_per_s": {"rev-vdW-DF2": [11.1, 11.5, 11.8], "r²SCAN+rVV10": [10.9, 11.4, 11.7], "optB88-vdW": [11.9, 12.1, 12.3], "RPBE": [12.6, 12.9, 13.1], "range": [1.7, 1.5, 1.4], "range_without_RPBE": [1.0, 0.7, 0.6]}}, "backward": {"rev-vdW-DF2_zero_point_change_to_the_top_eV": 0.02, "rev-vdW-DF2_prefactor_over_the_top_at_300_°C_per_s": "2.6e+12", "log10_rate_constant_per_s": {"rev-vdW-DF2": [12.5, 12.5, 12.5], "r²SCAN+rVV10": [11.9, 12.0, 12.1], "optB88-vdW": [12.8, 12.7, 12.7], "RPBE": [13.0, 13.1, 13.1], "range": [1.1, 1.1, 1.0], "range_without_RPBE": [0.9, 0.7, 0.6]}}}, "in_rev-vdW-DF2": {"apart": {"Mo(CO)*": "Mo to 4 Mo; C to 3 Mo; O to 1 Mo", "Mo*": "Mo to 4 Mo", "CO*": "C to 2 Mo; O to 1 Mo"}, "along_the_path": {"before": {"eV_against_the_top_on_the_structures_mesh": -0.06, "parting_Mo1–C2_Å": 2.24, "bonded": "Mo to 4 Mo; C to 1 Mo"}, "top": {"eV_against_the_top_on_the_structures_mesh": 0.0, "parting_Mo1–C2_Å": 2.77, "bonded": "Mo to 4 Mo; C to 1 Mo"}, "after": {"eV_against_the_top_on_the_structures_mesh": -0.03, "parting_Mo1–C2_Å": 3.34, "bonded": "Mo to 4 Mo; C to 1 Mo"}}, "at_the_top": {"bonds_to_the_slab_Å": {"Mo1–Mo(s)": [2.4, 2.4, 2.74, 2.88], "C2–Mo(s)": [2.0]}, "own_bonds_Å": {"C2–O3": 1.18}, "bader_charge_e": -0.51, "bader_charges_e": {"Mo1": 0.03, "C2": 0.58, "O3": -1.12}, "work_function_eV": {"clean": 4.84, "with_it": 4.71}, "d_band_centre_of_the_bonded_atoms_when_clean_eV": -0.21, "largest_move_of_a_slab_atom_Å": 0.18, "wavenumbers_cm-1": "45i 43 83 127 229 366 395 417 1835", "structure_Å": "Mo1 0.00 0.00 1.84; C2 -2.25 1.59 2.09; O3 -2.46 1.73 3.24; Mo(s) -1.78 1.26 0.18; Mo(s) -0.85 -1.34 0.04; Mo(s) 0.98 1.25 0.04; Mo(s) 1.87 -1.32 0.09"}}, "notes": ["In optB88-vdW, RPBE the top lies below the reactants or the products, so the barrier is only the rise to the higher of those."], "run_times": ["a search for a fragment's poses with the learned potential PET-MAD (67 atoms): 124 s on 16 vCPUs (AMD EPYC).", "a search for a step's saddles with the learned potential PET-MAD, 2 runs (67 atoms): 368 to 523 s each on 16 vCPUs (AMD EPYC).", "rev-vdW-DF2 search for a saddle and its ends in our DFT code, with the learned potential PET-MAD choosing the steps (67 atoms): 603 s on 16 vCPUs (AMD EPYC).", "rev-vdW-DF2 relaxation of a slab in our DFT code (64 atoms): 29 s on 16 vCPUs (AMD EPYC).", "rev-vdW-DF2 single point on a slab in our DFT code, with a search for lower electronic states, 3 runs (64 to 67 atoms): 19 to 281 s each on 16 vCPUs (AMD EPYC).", "r²SCAN+rVV10 single point on a slab in our DFT code, with a search for lower electronic states, 2 runs (64 to 67 atoms): 123 to 134 s each on 16 vCPUs (AMD EPYC).", "optB88-vdW single point on a slab in our DFT code, with a search for lower electronic states, 2 runs (64 to 67 atoms): 37 to 54 s each on 16 vCPUs (AMD EPYC).", "RPBE single point on a slab in our DFT code, with a search for lower electronic states, 2 runs (64 to 67 atoms): 32 to 38 s each on 16 vCPUs (AMD EPYC).", "searches for saddles and their ends with a learned potential, and not DFT (67 atoms): 19 s on one shared H100.", "rev-vdW-DF2 force constants of an adsorbate by finite differences in our DFT code (67 atoms): 331 s on 16 vCPUs (AMD EPYC)."]}